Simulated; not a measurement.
{"formula": "Ba2BiInO6", "space_group": "Fm-3m", "property": "lattice thermal conductivity", "of": {"temperature_K": 300}, "method": {"name": "harmonic phonons by finite displacements in r²SCAN", "program": "Our DFT code for the forces and phonopy 4.13 for the interpolation, with our own scripts for the force constants and sums", "known_error": "In our tests of r²SCAN, 11 of 136 crystals with a measured structure had an imaginary mode, and in 7 crystals whose lowest mode was at 20i to 73i cm⁻¹, VASP's lay within 9 cm⁻¹ of it."}, "notes": ["The electrons are smeared by 0.15 eV, which weakens any anomaly that comes from the Fermi surface.", "In a metal an imaginary mode can depend on the functional: in our test on a compound without moments, one of about 70i cm⁻¹ in r²SCAN was a real 75 in PBEsol.", "The k-points can move a metal's low modes far: in our tests a denser mesh raised one by half in one metal, and made a large imaginary one real in another.", "The vibrations are calculated without spin–orbit coupling, which can shift them with such heavy atoms.", "The remaining notes are on the crystal's structure and ground state.", "The ground state's two gaps alone don't show whether spin–orbit coupling has inverted the bands.", "The gap of an oxide of Zn, Cd, In or tetravalent Sn in r²SCAN is often half the real one."], "caution": "Some of these results are doubtful; see the notes after them.", "values": {"conductivity_W_per_m_K": null}, "structure": {"cell": {"a": 8.463}, "sites": [["Ba", "8c", 0.25, 0.25, 0.25], ["Bi", "4a", 0, 0, 0], ["In", "4b", 0.5, 0.5, 0.5], ["O", "24e", 0.247, 0, 0]], "relaxed_in": "r²SCAN", "starting_structure": "a calculated one from the Materials Cloud three-dimensional crystals database, as copied in the data set Massive Atomic Diversity"}, "ground_state": {"method": "r²SCAN", "program": "our DFT code", "energy_above_hull_meV_per_atom": 0, "magnetic_order": "none"}, "notes_on_the_results": {"notes": ["No conductivity was calculated, since the Boltzmann equation needs every phonon to be real.", "The imaginary modes weren't calculated again with more k-points, although too few can make one where the bands are steep.", "There are imaginary modes at 2 of the 3 wavevectors that were calculated. The lowest calculated mode is 106i cm⁻¹ at Γ. It has 100% of its kinetic energy on O. O moves furthest. So the crystal, as calculated, would distort at 0 K, unless zero-point motion prevents it. Heat can make such a structure stable, which harmonic phonons can't show."]}, "run_times": {"this_property": ["Our DFT code, r²SCAN single point (10 atoms, 8×8×8 k-mesh): 16 s on 4 vCPUs (AMD EPYC).", "Our DFT code, r²SCAN single point, 12 runs: from 16 s (10 atoms, 8×8×8 k-mesh) to 42 s (20 atoms, 256 k-points) on 16 vCPUs (AMD EPYC), summing to 6.0 min.", "phonopy, phonon spectrum and thermal properties from given force constants (10 atoms): 2 s on 4 vCPUs (Intel Xeon).", "phonopy, phonon density of states from given force constants (10 atoms): 3 s on 4 vCPUs (Intel Xeon).", "Together these used 97 vCPU-minutes."]}}